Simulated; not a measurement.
{"reaction": "[GaHMe2]2 → 2 GaHMe2", "what": "Splitting the dimer of hydridodimethylgallium, in the gas", "ligands": {"Me": "methyl"}, "about": "Each species is calculated as one uncharged molecule in vacuum, in its lowest form found, whatever its form in a real solid, liquid or vapour. Molecules are chosen to fill series, and some have never been made.", "series": ["Splitting the dimer of MHMe2, in the gas", "Splitting the dimer of GaMe2Z, in the gas"], "method": {"program": "The DFT code, in Gaussian basis sets, with all electrons and scalar relativity (X2C).", "structures": "Shapes, conformers and spins were searched with the learned potential OrbMol-v2. The lowest few of each spin were then relaxed in PBE0-D3(BJ), which also gave the harmonic vibrations. That used x2c-TZVPPall on C and H, and the energies' basis on other atoms.", "energies": "Single points on those structures, each with a search for lower electronic states, in x2c-TZVPPall (quadruple zeta from K on) with added diffuse functions, and with no counterpoise correction. Open shells are unrestricted, and so is a singlet where that lowers it. Each species has the spin that is lowest in ωB97M-V, which is the main method. ωB97M(2) is a double hybrid.", "CCSD(T)": "On restricted Hartree–Fock orbitals, in x2c-TZVPPall, plus MP2's change on going to x2c-QZVPPall with added diffuse functions. Hf to Hg instead have cc-pwCVTZ-PP and cc-pwCVQZ-PP, with core potentials. The valence is correlated, with any shells just under it, and the rest is frozen. It isn't extrapolated to a complete basis.", "thermal_terms": "An ideal gas at 1 bar, of rigid rotors with PBE0-D3(BJ)'s unscaled harmonic vibrations. The entropy of modes under about 100 cm⁻¹ is damped by Grimme's formula. Only one conformer counts, so entropies and free energies of floppy molecules are rough. All the methods share these terms, and the spin–orbit shift.", "charges_and_bond_orders": "Intrinsic charges and spin populations come from the DFT code's own form of intrinsic atomic orbitals, and bond orders are Wiberg–Mayer indices in similar orbitals.", "spin_orbit_coupling": "Only degenerate radicals' first-order lowering is counted, from their PBE0 orbitals, or for a free atom from the DFT code's built-in PBE atom."}, "check_against_measurements": "This reaction counts as unchecked, as the check had too few cases like it. On 20 measured enthalpies of splitting dimers (halides of Li, Na, K, Al, Ga, In, Sn and Fe, and Al2Me6), ωB97M-V is off by a mean of 5 kJ/mol (3.1%), and passes the marks that were set beforehand.", "check_of_the_search": "Of 139 random reactions that were searched again, with 2.5 times the effort and other random starts, 0 of 263 species and 2 of 32 saddles came out over 4 kJ/mol lower. The largest fall in a barrier was 41 kJ/mol (13%). The reaction enthalpies moved by a mean of 0.1 kJ/mol (0.04%). That leaves out 1 whose repeat hadn't ended.", "products_less_reactants": {"enthalpy_at_298_K_kJ_per_mol": {"ωB97M-V": 91.5, "PBE0-D3(BJ)": 104.3, "r²SCAN-D4": 107.9, "ωB97M(2)": 98.6, "CCSD(T)": 102.7}, "agreement": "The 5 values agree on its sign. They span 16 kJ/mol, or 18% of ωB97M-V's.", "its_parts_kJ_per_mol": {"ωB97M-V electronic energy": 102.0, "spin–orbit shift": 0.0, "PBE0-D3(BJ) zero-point energy": -12.4, "heating to 298 K": 1.9}, "PBE0-D3(BJ)_entropy_at_298_K_J_per_mol_K": 184, "ωB97M-V_Gibbs_energy_at_1_bar_kJ_per_mol": {"298 K": 37, "500 K": -1, "700 K": -39}, "D3(BJ)_dispersion's_part_of_PBE0's_value_kJ_per_mol": 12.9}, "ceilings_on_the_rate": {"method": "A rough ceiling, as no path was searched: the equilibrium constant, times the rate at which the two products would rejoin if every collision of hard spheres 5 Å across did so, and at most kT/h. A barrier to rejoining, a change of spin or the need to line up makes the real rate lower, perhaps by powers of ten. It's the forward rate alone, in the high-pressure limit, so a small molecule at a reactor's pressure can be far slower, and a surface far faster. The rates aren't checked against measurements, and an error of 10 kJ/mol changes one 8-fold at 300 °C. The methods share their entropies, whose error can be tenfold too, and isn't in the spread.", "200 °C": {"log10_of_the_rate_per_s": {"ωB97M-V": 9.0, "PBE0-D3(BJ)": 7.6, "r²SCAN-D4": 7.2, "ωB97M(2)": 8.2, "CCSD(T)": 7.8}, "spread_across_methods_in_powers_of_ten": 1.8, "in_ωB97M-V": {"set_by": "the products' parting", "ΔH_kJ_per_mol": 91, "log10_of_the_prefactor_of_exp(−ΔH/RT)_per_s": 19.0}}, "300 °C": {"log10_of_the_rate_per_s": {"ωB97M-V": 10.8, "PBE0-D3(BJ)": 9.6, "r²SCAN-D4": 9.3, "ωB97M(2)": 10.1, "CCSD(T)": 9.8}, "spread_across_methods_in_powers_of_ten": 1.5, "in_ωB97M-V": {"set_by": "the products' parting", "ΔH_kJ_per_mol": 90, "log10_of_the_prefactor_of_exp(−ΔH/RT)_per_s": 19.0}}, "400 °C": {"log10_of_the_rate_per_s": {"ωB97M-V": 12.0, "PBE0-D3(BJ)": 11.0, "r²SCAN-D4": 10.7, "ωB97M(2)": 11.4, "CCSD(T)": 11.1}, "spread_across_methods_in_powers_of_ten": 1.3, "in_ωB97M-V": {"set_by": "the products' parting", "ΔH_kJ_per_mol": 89, "log10_of_the_prefactor_of_exp(−ΔH/RT)_per_s": 18.9}}}, "species": [{"species": "[GaHMe2]2", "name": "hydridodimethylgallium dimer", "formula": "C4H14Ga2", "spin": "singlet", "starts_relaxed": {"by the learned potential": 48, "by DFT, until clearly higher": 1}, "in_PBE0-D3(BJ)": {"bonds_to_the_centre": [{"ligand": "H", "count": 2, "binds": "bridging", "distances_Å": {"Ga–H": [1.754, 1.756]}, "sum_of_those_bonds'_orders": 0.91, "ligand's_intrinsic_charge_e": -0.14}, {"ligand": "Me", "count": 4, "distances_Å": {"Ga–C": 1.955}, "bond_order": 0.91, "relaxed_force_constant_N_per_m": 236, "ligand's_intrinsic_charge_e": -0.28}], "angles_degrees": {"C–Ga–C": [129], "C–Ga–H": [108, 109], "H–Ga–H": [85]}, "distance_between_the_centres_Å": 2.597, "bond_order_between_the_centres": 0.36, "centre's_charge_e": {"intrinsic": 0.7, "Bader": 1.27}, "dipole_moment_D": 0.01, "highest_filled_level_eV": -7.63, "orbital_gap_eV": 7.27, "zero_point_energy_kJ_per_mol": 419.3, "entropy_at_298_K_J_per_mol_K": 460, "strongest_harmonic_infrared_bands_[cm⁻¹,km/mol]": [[771, 262], [791, 127], [1222, 81], [1233, 248], [1307, 1178]], "atoms_Å": "Ga 0.000 0.000 0.000; H -1.211 -0.847 -0.947; C -0.055 -0.679 1.832; H -0.916 -0.270 2.362; H 0.845 -0.380 2.373; H -0.123 -1.767 1.851; C 0.094 1.849 -0.628; H -0.775 2.411 -0.281; H 0.988 2.337 -0.236; H 0.123 1.899 -1.716; Ga -0.063 -1.780 -1.890; H 1.147 -0.959 -0.917; C -0.005 -1.044 -3.701; H 0.861 -1.432 -4.239; H -0.901 -1.331 -4.254; H 0.057 0.044 -3.686; C -0.158 -3.647 -1.320; H 0.701 -4.202 -1.699; H -1.062 -4.116 -1.713; H -0.171 -3.731 -0.233"}}, {"species": "GaHMe2", "name": "hydridodimethylgallium", "formula": "C2H7Ga", "spin": "singlet", "starts_relaxed": {"by the learned potential": 16, "by DFT, until clearly higher": 1}, "in_PBE0-D3(BJ)": {"bonds_to_the_centre": [{"ligand": "H", "count": 1, "distances_Å": {"Ga–H": 1.565}, "bond_order": 0.92, "relaxed_force_constant_N_per_m": 216, "ligand's_intrinsic_charge_e": -0.18}, {"ligand": "Me", "count": 2, "distances_Å": {"Ga–C": 1.959}, "bond_order": 0.9, "relaxed_force_constant_N_per_m": 232, "ligand's_intrinsic_charge_e": -0.31}], "angles_degrees": {"C–Ga–C": [121], "C–Ga–H": [119, 121]}, "centre's_charge_e": {"intrinsic": 0.8, "Bader": 1.27}, "dipole_moment_D": 0.6, "highest_filled_level_eV": -7.66, "orbital_gap_eV": 6.71, "zero_point_energy_kJ_per_mol": 203.4, "entropy_at_298_K_J_per_mol_K": 322, "strongest_harmonic_infrared_bands_[cm⁻¹,km/mol]": [[562, 59], [742, 66], [774, 87], [785, 68], [1936, 252]], "atoms_Å": "Ga 0.000 0.000 0.000; H -0.728 -0.701 -1.194; C -0.980 1.199 1.199; H -0.917 0.829 2.226; H -0.518 2.190 1.194; H -2.031 1.305 0.932; C 1.911 -0.339 0.271; H 2.302 0.150 1.163; H 2.475 0.019 -0.595; H 2.100 -1.412 0.346"}}], "notes_on_the_results": {"remarks": ["The dimer is bridged by 2 H."]}, "run_times": ["search over shapes, conformers and spins, with the learned potential OrbMol-v2, 2 runs (10 to 20 atoms): 19 to 106 s each on 4 vCPUs (AMD EPYC, Intel Xeon).", "PBE0-D3(BJ) relaxations and vibrations, in the DFT code (20 atoms): 275 s on 8 vCPUs (AMD EPYC).", "single points in four functionals, with PBE0's charges and bond orders, in the DFT code (20 atoms): 95 s on 8 vCPUs (AMD EPYC).", "PBE0-D3(BJ) relaxations and vibrations, in the DFT code (10 atoms): 68 s on 4 vCPUs (AMD EPYC).", "single points in four functionals, with PBE0's charges and bond orders, in the DFT code (10 atoms): 46 s on 4 vCPUs (AMD EPYC).", "CCSD(T) in a triple-zeta basis, and MP2 in a quadruple-zeta one, in the DFT code (20 atoms): 402 s on 16 vCPUs (AMD EPYC).", "CCSD(T) in a triple-zeta basis, and MP2 in a quadruple-zeta one, in the DFT code (10 atoms): 27 s on 8 vCPUs (AMD EPYC)."]}